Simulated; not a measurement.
{"formula": "BaRh2GaP", "space_group": "I4mm", "property": "electric field gradients and quadrupole couplings", "method": {"name": "r²SCAN", "program": "dft", "known_error": "In our tests on 74 crystals, 83 quadrupole couplings of various elements lay typically 10% from the measured ones, and within 25% four times in five, though small ones can be far off."}, "notes": ["The gradients are for atoms at rest. Vzz is the tensor's principal value of largest size. A coupling is the size of eQVzz/h, for the isotope's tabulated quadrupole moment Q (Stone, IAEA, INDC(NDS)-0833, 2021)."], "caution": "Some of these results are doubtful; see the notes after them.", "values": {"sites": {"Ba": {"Vzz_1e21_V_per_m2": -12.6, "asymmetry": 0.0, "isotope": "137Ba", "quadrupole_coupling_size_MHz": 72.1, "highest_NQR_line_MHz": 36.0}, "Rh": {"Vzz_1e21_V_per_m2": 2.41, "asymmetry": 0.6}, "Ga": {"Vzz_1e21_V_per_m2": 2.0, "asymmetry": 0.0, "Vzz_axis": "along c", "isotope": "69Ga", "quadrupole_coupling_size_MHz": 8.27, "highest_NQR_line_MHz": 4.13}, "P": {"Vzz_1e21_V_per_m2": -0.24, "asymmetry": 0.0}}}, "structure": {"cell": {"a": 4.093, "c": 12.366}, "sites": [["Ba", "2a", 0, 0, 0], ["Rh", "4b", 0, 0.5, 0.2313], ["Ga", "2a", 0, 0, 0.3424], ["P", "2a", 0, 0, 0.6454]], "relaxed_in": "r²SCAN", "starting_structure": "a calculated one from the Open Quantum Materials Database"}, "ground_state": {"method": "r²SCAN", "program": "dft", "energy_above_hull_meV_per_atom": 0, "magnetic_order": "none"}, "notes_on_the_results": {"notes": ["By Löwdin's projections, Ga's p orbital along the axis of Vzz holds 0.70 electrons, and the two across it 0.71 each on average. These counts move charge from anions to cations, so they compare only between sites with like neighbours, and to about 0.03 electron. In our tests an imbalance of under 0.2 electron followed the gradient poorly.", "At Ba, Rh and P, a coarser mesh of k-points may change the gradient by up to a quarter, or by 0.04 × 10²¹ V/m² where it is small."]}, "run_times": {"this_property": ["r²SCAN single point with electric field gradients, 2 runs (5 atoms): 21 s (1,944 k-points) and 40 s (4,000 k-points) on 4 vCPUs (AMD EPYC).", "r²SCAN single point (5 atoms, 864 k-points): 20 s on 4 vCPUs (AMD EPYC).", "Together these used 5.4 vCPU-minutes."]}}